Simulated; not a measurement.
{"step": "Sc(N(CH3)2)3* → Sc(N(CH3)2)2* + N(CH3)2*", "covered_by": "Al*, 31 in the cell, or 15.3 a nm²", "face": "Al₃Sc(111)", "about": "Part of a network of reactions for the thermal atomic layer deposition of Al3Sc on itself. The slab was cut from the crystal at rev-vdW-DF2's lattice (a = 4.094 Å), and is 7.3 Å thick, with its lowest 50% of atoms held and Al and Sc outermost. In rev-vdW-DF2 it had the lowest surface energy of 9 endings of 5 low-index faces that aren't polar, each in its smallest cell, at chemical potentials midway between those of the film's equilibria with its two neighbouring solids. In rev-vdW-DF2's tests of this slab with Cl, CO and an adatom, a finer k-mesh than the energies' moved an energy of adsorption by up to 0.03 eV (2.3%), a wider cell (where the site was the same) by 0.04 eV (2.8%), and more held layers by 0.11 eV (7.6%), where the percentages are of those energies' mean size.", "method": "Plane-wave PAW DFT in our DFT code. rev-vdW-DF2 made the structures and vibrations, from starts that learned potentials proposed, and r²SCAN+rVV10, optB88-vdW and RPBE are single points on those structures. optB88-vdW is close kin to rev-vdW-DF2, so their agreement shows little. RPBE has no dispersion, so it binds large fragments too weakly, to the slab and to each other. A star marks what is adsorbed. Energies are electronic, with no zero-point energy unless they say so. PET-MAD ran with D3 dispersion. The slab is Al84Sc28, with its lowest 56 atoms held, in a cell of 2.03 nm² by 27.5 Å, with a dipole correction. Its k-mesh is 2×2 shifted for structures and 2×2 shifted for energies, which are extrapolated from a Gaussian smearing of 0.2 eV. Each energy had a search for lower electronic states. rev-vdW-DF2's also tested for a magnet, and the other methods have spin only where it found one. In a bond or a structure the slab's atoms are marked (s) and the layer's (l), and z is from the slab's highest atom under the layer alone. Atoms count as bonded within 1.22 times the sum of their covalent radii plus 0.1 Å, and hollows of different stacking aren't told apart. Wavenumbers are with the slab held still, so by the reduced mass the stretch of a bond to one of its atoms is too low, by up to about half where that atom is much the lighter. The layer is held still too, so the stretch of a heavy atom's bond to one of its light atoms can be several times too low. The layer serves as the surface. Its atoms stay near their places in the lowest arrangement found in which all touch the slab, and none of the slab's moves by over about 1.8 Å. Each energy is taken against that layer alone. Whatever the equation names is added to the whole layer. Whether such a layer would form, or last at a process's temperature, isn't tested here. Each reactant and product is at its lowest found, in a cell of its own with the whole layer.", "the_layer_alone_in_rev-vdW-DF2": {"copies_by_their_bonds": {"Al to 2 Al and 1 Sc": 12, "Al to 2 Al": 6, "Al to 1 Al": 6, "Al to 1 Al and 1 Sc": 6, "Al to 1 Sc": 1}, "contacts_of_bonding_length_between_copies": {"Al–Al": 93}}, "search": "The learned potential PET-MAD began 18 scans and 40 guesses with the bonds half made, and refined the lowest. Another search began from a low pose of Sc(N(CH3)2)3* that DFT had relaxed. DFT tried only the lowest few paths, and a lower one may exist. Moves between sites are taken to be faster than the step.", "known_errors": ["Against 15 barriers of small molecules on Ru, Rh, Ir and NiAl, derived from measurements (three are those of functionals that match molecular beams, one of them RPBE), the mean absolute error was 0.41 eV (46% of the mean size) in rev-vdW-DF2, 0.50 (55%) in r²SCAN+rVV10, 0.35 (39%) in optB88-vdW and 0.16 (18%) in RPBE. On average rev-vdW-DF2 put the 7 from the gas 0.56 eV (77%) too low, the 5 splittings on the surface 0.29 eV (31%) too low and the 3 recombinations 0.28 eV (22%) too high. In rev-vdW-DF2, 29 differences between them of over 0.2 eV (0.87 on average) were 58% off, and 86% had the right sign. So rev-vdW-DF2 missed our pass mark (0.2 eV and 25%, with differences under 50% off and 85% right in sign). RPBE met it. Trends between faces are barely tested. No measured case had a halogen, a precursor or a large ligand, or was on Mo or a silicide.", "In all 26 whole reactions that were checked against tabulated enthalpies (of metal halides, carbonyls and RuO₄), all four methods put the way from the gaseous precursor to the film too far uphill, by a mean 1.6 to 1.9 eV a molecule (47% to 57% of the mean size). Their spread doesn't show this error, and how it's shared among the steps is unknown.", "That check is of clean faces. Among spectators only two values were checked, water's binding among O on Ru and CO's barrier to burning among O on Rh (with 0.44 of a layer, against the measured 0.5), and the mean absolute error was 0.18 eV (20% of the mean size) in rev-vdW-DF2, 0.33 (37%) in r²SCAN+rVV10, 0.18 (21%) in optB88-vdW and 0.27 (30%) in RPBE. These are too few for a pass.", "A lower arrangement may exist. A fragment that is no step's reactant has seldom had such a start.", "Of 161 random states and tops on covered faces, a search twice as long from another seed found one lower by over 0.1 eV for 29 (18%), by 1.12 eV at most, and only a higher one for 25. It found one for 1 of the 2 that had none.", "In 14 random cases with no spin in the narrower cells, VASP's r²SCAN+rVV10 gave the saddles' heights over their two ends within 0.008 eV of this program's on average (1.0% of their mean size), and 0.04 eV at worst."], "outcome": "On the lowest proposed path DFT couldn't converge this step's saddle, so the barrier is only an estimate, which may be too high or too low. The top is no stationary point: DFT relaxed it with its reacting coordinates held where PET-MAD's path was highest, and with springs on any other bond within the adsorbate that was about to part. ", "top_above_the_reactants_eV": {"clean": {"rev-vdW-DF2": 0.74, "r²SCAN+rVV10": 0.74, "optB88-vdW": 0.82, "RPBE": 0.48}}, "top_above_the_free_molecule_eV": {"clean": {"rev-vdW-DF2": -2.01, "r²SCAN+rVV10": -2.19, "optB88-vdW": -2.11, "RPBE": -0.27}}, "in_rev-vdW-DF2": {"apart": {"Sc(N(CH3)2)3*": "Sc to 6 Al; N to 1 Al (×3)"}, "at_the_top": {"bonds_to_the_slab_Å": {"Sc1–Al(l)": [2.88, 2.9, 2.92, 2.93, 2.96, 2.98], "N6–Al(l)": [2.03, 2.1], "N15–Al(l)": [1.95], "N24–Al(l)": [1.94]}, "own_bonds_Å": {"C2–N6": 1.48, "N6–C7": 1.48, "Sc1–N15": 2.24, "C11–N15": 1.48, "N15–C16": 1.47, "Sc1–N24": 2.26, "C20–N24": 1.48, "N24–C25": 1.47}, "bader_charge_e": -1.08, "bader_charges_e": {"Sc1": 1.44, "C2": 0.28, "N6": -1.48, "C7": 0.29, "C11": 0.28, "N15": -1.38, "C16": 0.3, "C20": 0.29, "N24": -1.39, "C25": 0.3}, "work_function_eV": {"the_layer_alone": 4.22, "with_it": 3.38}, "wavenumbers_cm-1": "61 73 84 85 91 105 121 137 154 174 180 193 216 217 218 224 227 235 241 242 255 259 261 274 374 381 385 459 462 463 864 885 890 1009 1026 1028 1066 1073 1074 1088 1101 1104 1125 1129 1131 1189 1205 1208 1376 1386 1388 1402 1409 1412 1413 1417 1419 1426 1432 1436 1439 1440 1445 1446 1455 1462 2874 2875 2877 2878 2882 2883 2916 2918 2925 2928 2938 2942 2973 2974 2978 2987 2989 2993", "structure_Å": "Sc1 0.00 0.00 4.49; C2 1.74 4.45 5.59; H3 0.81 4.66 5.04; H4 2.15 5.40 5.96; H5 1.49 3.81 6.46; N6 2.71 3.77 4.70; C7 3.90 3.42 5.51; H8 3.61 2.84 6.40; H9 4.60 2.80 4.92; H10 4.43 4.32 5.85; C11 -1.82 2.01 5.94; H12 -1.19 2.71 5.36; H13 -1.33 1.84 6.92; H14 -2.79 2.50 6.12; N15 -1.99 0.74 5.20; C16 -2.82 -0.19 5.98; H17 -2.35 -0.43 6.95; H18 -3.81 0.24 6.18; H19 -2.97 -1.12 5.42; C20 1.95 -1.88 5.96; H21 1.84 -1.33 6.91; H22 2.40 -2.86 6.18; H23 2.66 -1.32 5.32; N24 0.65 -2.02 5.27; C25 -0.31 -2.73 6.14; H26 0.07 -3.73 6.41; H27 -0.49 -2.18 7.08; H28 -1.27 -2.86 5.62; Al(l) -1.27 -1.27 2.13; Al(l) -2.51 0.94 3.33; Al(l) 0.65 -2.62 3.43; Al(l) -0.25 1.50 2.03; Al(l) 1.89 2.18 3.75; Al(l) 1.64 -0.47 2.11; Al(l) 2.96 4.80 2.88"}}, "doubts": ["Some of these results are doubtful; see the notes after them."], "notes_on_the_results": {"doubts": ["Sc(N(CH3)2)3* moves distant atoms of the slab or the layer by up to 0.94 Å, so its energy may include a change of the face itself.", "In rev-vdW-DF2 1 of 4 starts of Sc(N(CH3)2)3* didn't stay as they were. The lowest of those moved an atom of the surface by 1.7 Å, 0.74 eV above the given state.", "The top moves distant atoms of the slab or the layer by up to 0.97 Å, so its energy may include a change of the face itself."]}, "run_times": ["a search for a fragment's layers with the learned potential PET-MAD (147 atoms): 6,110 s on 16 vCPUs (AMD EPYC).", "anneals by molecular dynamics, and relaxations with a learned potential, and not DFT, 2 runs (143 to 144 atoms): 109 to 143 s each on one shared H100.", "relaxations with a learned potential, and not DFT, 2 runs (143 to 144 atoms): 2 s each on one shared H100.", "rev-vdW-DF2 relaxation of a slab in our DFT code, 8 runs (143 to 144 atoms): 79 to 552 s each on 16 vCPUs (AMD EPYC, Intel Xeon).", "rev-vdW-DF2 single point on a slab in our DFT code, with a search for lower electronic states, 4 runs (143 to 171 atoms): 41 to 417 s each on 16 vCPUs (AMD EPYC, Intel Xeon).", "a search for a fragment's poses with the learned potential PET-MAD (171 atoms): 2,683 s on 16 vCPUs (AMD EPYC).", "a search for a step's saddles with the learned potential PET-MAD, 2 runs (171 atoms): 2,248 to 3,767 s each on 16 vCPUs (AMD EPYC, Intel Xeon).", "rev-vdW-DF2 search for a saddle and its ends in our DFT code, with the learned potential PET-MAD choosing the steps, 2 runs (171 atoms): 3,159 to 15,468 s each on 16 vCPUs (AMD EPYC, Intel Xeon).", "r²SCAN+rVV10 single point on a slab in our DFT code, with a search for lower electronic states, 2 runs (143 to 171 atoms): 400 to 758 s each on 16 vCPUs (Intel Xeon).", "optB88-vdW single point on a slab in our DFT code, with a search for lower electronic states, 2 runs (143 to 171 atoms): 129 to 392 s each on 16 vCPUs (Intel Xeon).", "RPBE single point on a slab in our DFT code, with a search for lower electronic states, 2 runs (143 to 171 atoms): 27 to 149 s each on 16 vCPUs (AMD EPYC, Intel Xeon).", "rev-vdW-DF2 force constants of an adsorbate by finite differences in our DFT code, 5 runs (171 atoms): 1,061 to 3,861 s each on 16 vCPUs (AMD EPYC, Intel Xeon)."]}